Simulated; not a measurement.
{"series": "infrared bands: dissociative adsorption, as the site's atoms change (reaction: Si₂H₆(g) → Si₂H₅* + H*; crystal: Si; face: (001)-2×1; cover of the other sites: H; site: the two atoms of one dimer)", "what_changes": "the site's atoms", "about": "These values are gathered from the members' own records, and the series may have further members that aren't given here. A pair of members is compared in the methods that have both. The methods disagree on it if two put it in opposite orders, each by more than any stated margin, and it's otherwise too close to tell if one is within that margin. Signs are counted likewise. A percentage is null where the mean size is within the margin. Agreement between methods doesn't show that they're right.", "quantities": [{"quantity": "the harmonic wavenumber of the mean M–H stretch of MH₃, after the step, in cm⁻¹", "methods_and_checks": ["Plane-wave PAW DFT on slabs in VASP 6.6.1, with each method's force constants at its own minimum, for the atoms around the named group alone. In the quantity's name, M stands for an added group's central atom, A for one of the face's own atoms other than C, N, O or a chalcogen, and Hal for a halogen. A mean is over r²SCAN+rVV10's modes of that motion, by our code's assignment, whatever their phase or intensity, so neither it nor a highest mode need be where a member's band peaks. The other methods' modes are matched to those. Anharmonicity, which these values lack, lowers a stretch of H by about 4%, or more if it's hydrogen-bonded. Against 31 measured bands of groups on semiconductors, r²SCAN+rVV10's wavenumbers (with anharmonicity for stretches of H, and otherwise harmonic) are a median 0.6% off, or 12 cm⁻¹, with 12 too high. 30 are within 6%, and the worst is 7% off. Of 23 differences of 20 cm⁻¹ or more between like bands, 23 have the right sign, and their median error is 30%. That passed our marks, which were a median of 2.5%, nine in ten within 6%, four signs in five, and differences to 50%."], "members": [{"member": "at the two atoms of one dimer (bare Si and bare Ge)", "note": "Here it's the mean Si–H stretch of SiH₃ on Si.", "r²SCAN+rVV10": 2210.0, "rev-vdW-DF2": 2141.0, "PBEsol": 2137.0}, {"member": "at the two atoms of one dimer (bare Si and bare Si)", "note": "Here it's the mean Si–H stretch of SiH₃ on Si.", "r²SCAN+rVV10": 2209.0, "rev-vdW-DF2": 2141.0, "PBEsol": 2138.0}], "agreement": {"margin": 10.0, "all methods": {"on_each_member's_sign": {"agree": 2, "disagree": 0}, "on_each_pair's_order": {"agree": 0, "disagree": 0, "too_close_to_tell": 1}}, "rev-vdW-DF2 against r²SCAN+rVV10": {"on_each_member's_sign": {"agree": 2, "disagree": 0}, "on_each_pair's_order": {"agree": 0, "disagree": 0, "too_close_to_tell": 1}, "mean_difference": -68.5, "mean_absolute_difference_as_percent_of_the_mean_size": 3.1, "mean_absolute_difference_in_changes_between_members_as_percent_of_their_mean_size": null}, "PBEsol against r²SCAN+rVV10": {"on_each_member's_sign": {"agree": 2, "disagree": 0}, "on_each_pair's_order": {"agree": 0, "disagree": 0, "too_close_to_tell": 1}, "mean_difference": -72.0, "mean_absolute_difference_as_percent_of_the_mean_size": 3.3, "mean_absolute_difference_in_changes_between_members_as_percent_of_their_mean_size": null}}}, {"quantity": "the harmonic wavenumber of the mean M–H stretch of MH₂, after the step, in cm⁻¹", "methods_and_checks": ["Plane-wave PAW DFT on slabs in VASP 6.6.1, with each method's force constants at its own minimum, for the atoms around the named group alone. In the quantity's name, M stands for an added group's central atom, A for one of the face's own atoms other than C, N, O or a chalcogen, and Hal for a halogen. A mean is over r²SCAN+rVV10's modes of that motion, by our code's assignment, whatever their phase or intensity, so neither it nor a highest mode need be where a member's band peaks. The other methods' modes are matched to those. Anharmonicity, which these values lack, lowers a stretch of H by about 4%, or more if it's hydrogen-bonded. Against 31 measured bands of groups on semiconductors, r²SCAN+rVV10's wavenumbers (with anharmonicity for stretches of H, and otherwise harmonic) are a median 0.6% off, or 12 cm⁻¹, with 12 too high. 30 are within 6%, and the worst is 7% off. Of 23 differences of 20 cm⁻¹ or more between like bands, 23 have the right sign, and their median error is 30%. That passed our marks, which were a median of 2.5%, nine in ten within 6%, four signs in five, and differences to 50%."], "members": [{"member": "at the two atoms of one dimer (bare Si and bare Ge)", "note": "Here it's the mean Si–H stretch of SiH₂ on Ge and Si.", "r²SCAN+rVV10": 2184.0, "rev-vdW-DF2": 2114.0, "PBEsol": 2123.0}, {"member": "at the two atoms of one dimer (bare Si and bare Si)", "note": "Here it's the mean Si–H stretch of SiH₂ on two Si.", "r²SCAN+rVV10": 2178.0, "rev-vdW-DF2": 2107.0, "PBEsol": 2117.0}], "agreement": {"margin": 10.0, "all methods": {"on_each_member's_sign": {"agree": 2, "disagree": 0}, "on_each_pair's_order": {"agree": 0, "disagree": 0, "too_close_to_tell": 1}}, "rev-vdW-DF2 against r²SCAN+rVV10": {"on_each_member's_sign": {"agree": 2, "disagree": 0}, "on_each_pair's_order": {"agree": 0, "disagree": 0, "too_close_to_tell": 1}, "mean_difference": -70.5, "mean_absolute_difference_as_percent_of_the_mean_size": 3.2, "mean_absolute_difference_in_changes_between_members_as_percent_of_their_mean_size": null}, "PBEsol against r²SCAN+rVV10": {"on_each_member's_sign": {"agree": 2, "disagree": 0}, "on_each_pair's_order": {"agree": 0, "disagree": 0, "too_close_to_tell": 1}, "mean_difference": -61.0, "mean_absolute_difference_as_percent_of_the_mean_size": 2.8, "mean_absolute_difference_in_changes_between_members_as_percent_of_their_mean_size": null}}}, {"quantity": "the harmonic wavenumber of the mean A–H stretch of AH, after the step, in cm⁻¹", "methods_and_checks": ["Plane-wave PAW DFT on slabs in VASP 6.6.1, with each method's force constants at its own minimum, for the atoms around the named group alone. In the quantity's name, M stands for an added group's central atom, A for one of the face's own atoms other than C, N, O or a chalcogen, and Hal for a halogen. A mean is over r²SCAN+rVV10's modes of that motion, by our code's assignment, whatever their phase or intensity, so neither it nor a highest mode need be where a member's band peaks. The other methods' modes are matched to those. Anharmonicity, which these values lack, lowers a stretch of H by about 4%, or more if it's hydrogen-bonded. Against 31 measured bands of groups on semiconductors, r²SCAN+rVV10's wavenumbers (with anharmonicity for stretches of H, and otherwise harmonic) are a median 0.6% off, or 12 cm⁻¹, with 12 too high. 30 are within 6%, and the worst is 7% off. Of 23 differences of 20 cm⁻¹ or more between like bands, 23 have the right sign, and their median error is 30%. That passed our marks, which were a median of 2.5%, nine in ten within 6%, four signs in five, and differences to 50%."], "members": [{"member": "at the two atoms of one dimer (bare Si and bare Ge)", "note": "Here it's the mean Si–H stretch of SiH on Ge and two Si.", "r²SCAN+rVV10": 2156.0, "rev-vdW-DF2": 2078.0, "PBEsol": 2093.0}, {"member": "at the two atoms of one dimer (bare Si and bare Si)", "note": "Here it's the mean Si–H stretch of SiH on three Si.", "r²SCAN+rVV10": 2154.0, "rev-vdW-DF2": 2077.0, "PBEsol": 2093.0}], "agreement": {"margin": 10.0, "all methods": {"on_each_member's_sign": {"agree": 2, "disagree": 0}, "on_each_pair's_order": {"agree": 0, "disagree": 0, "too_close_to_tell": 1}}, "rev-vdW-DF2 against r²SCAN+rVV10": {"on_each_member's_sign": {"agree": 2, "disagree": 0}, "on_each_pair's_order": {"agree": 0, "disagree": 0, "too_close_to_tell": 1}, "mean_difference": -77.5, "mean_absolute_difference_as_percent_of_the_mean_size": 3.6, "mean_absolute_difference_in_changes_between_members_as_percent_of_their_mean_size": null}, "PBEsol against r²SCAN+rVV10": {"on_each_member's_sign": {"agree": 2, "disagree": 0}, "on_each_pair's_order": {"agree": 0, "disagree": 0, "too_close_to_tell": 1}, "mean_difference": -62.0, "mean_absolute_difference_as_percent_of_the_mean_size": 2.9, "mean_absolute_difference_in_changes_between_members_as_percent_of_their_mean_size": null}}}, {"quantity": "the harmonic wavenumber of the mean umbrella of MH₃, after the step, in cm⁻¹", "methods_and_checks": ["Plane-wave PAW DFT on slabs in VASP 6.6.1, with each method's force constants at its own minimum, for the atoms around the named group alone. In the quantity's name, M stands for an added group's central atom, A for one of the face's own atoms other than C, N, O or a chalcogen, and Hal for a halogen. A mean is over r²SCAN+rVV10's modes of that motion, by our code's assignment, whatever their phase or intensity, so neither it nor a highest mode need be where a member's band peaks. The other methods' modes are matched to those. Anharmonicity, which these values lack, lowers a stretch of H by about 4%, or more if it's hydrogen-bonded. Against 31 measured bands of groups on semiconductors, r²SCAN+rVV10's wavenumbers (with anharmonicity for stretches of H, and otherwise harmonic) are a median 0.6% off, or 12 cm⁻¹, with 12 too high. 30 are within 6%, and the worst is 7% off. Of 23 differences of 20 cm⁻¹ or more between like bands, 23 have the right sign, and their median error is 30%. That passed our marks, which were a median of 2.5%, nine in ten within 6%, four signs in five, and differences to 50%."], "members": [{"member": "at the two atoms of one dimer (bare Si and bare Ge)", "note": "Here it's the mean umbrella of SiH₃ on Si.", "r²SCAN+rVV10": 865.0, "rev-vdW-DF2": 838.0, "PBEsol": 812.0}, {"member": "at the two atoms of one dimer (bare Si and bare Si)", "note": "Here it's the mean umbrella of SiH₃ on Si.", "r²SCAN+rVV10": 865.0, "rev-vdW-DF2": 838.0, "PBEsol": 812.0}], "agreement": {"margin": 10.0, "all methods": {"on_each_member's_sign": {"agree": 2, "disagree": 0}, "on_each_pair's_order": {"agree": 0, "disagree": 0, "too_close_to_tell": 1}}, "rev-vdW-DF2 against r²SCAN+rVV10": {"on_each_member's_sign": {"agree": 2, "disagree": 0}, "on_each_pair's_order": {"agree": 0, "disagree": 0, "too_close_to_tell": 1}, "mean_difference": -27.0, "mean_absolute_difference_as_percent_of_the_mean_size": 3.1, "mean_absolute_difference_in_changes_between_members_as_percent_of_their_mean_size": null}, "PBEsol against r²SCAN+rVV10": {"on_each_member's_sign": {"agree": 2, "disagree": 0}, "on_each_pair's_order": {"agree": 0, "disagree": 0, "too_close_to_tell": 1}, "mean_difference": -53.0, "mean_absolute_difference_as_percent_of_the_mean_size": 6.1, "mean_absolute_difference_in_changes_between_members_as_percent_of_their_mean_size": null}}}, {"quantity": "the harmonic wavenumber of the mean scissor of MH₂, after the step, in cm⁻¹", "methods_and_checks": ["Plane-wave PAW DFT on slabs in VASP 6.6.1, with each method's force constants at its own minimum, for the atoms around the named group alone. In the quantity's name, M stands for an added group's central atom, A for one of the face's own atoms other than C, N, O or a chalcogen, and Hal for a halogen. A mean is over r²SCAN+rVV10's modes of that motion, by our code's assignment, whatever their phase or intensity, so neither it nor a highest mode need be where a member's band peaks. The other methods' modes are matched to those. Anharmonicity, which these values lack, lowers a stretch of H by about 4%, or more if it's hydrogen-bonded. Against 31 measured bands of groups on semiconductors, r²SCAN+rVV10's wavenumbers (with anharmonicity for stretches of H, and otherwise harmonic) are a median 0.6% off, or 12 cm⁻¹, with 12 too high. 30 are within 6%, and the worst is 7% off. Of 23 differences of 20 cm⁻¹ or more between like bands, 23 have the right sign, and their median error is 30%. That passed our marks, which were a median of 2.5%, nine in ten within 6%, four signs in five, and differences to 50%."], "members": [{"member": "at the two atoms of one dimer (bare Si and bare Ge)", "note": "Here it's the mean scissor of SiH₂ on Ge and Si.", "r²SCAN+rVV10": 918.0, "rev-vdW-DF2": 887.0, "PBEsol": 868.0}, {"member": "at the two atoms of one dimer (bare Si and bare Si)", "note": "Here it's the mean scissor of SiH₂ on two Si.", "r²SCAN+rVV10": 915.0, "rev-vdW-DF2": 884.0, "PBEsol": 864.0}], "agreement": {"margin": 10.0, "all methods": {"on_each_member's_sign": {"agree": 2, "disagree": 0}, "on_each_pair's_order": {"agree": 0, "disagree": 0, "too_close_to_tell": 1}}, "rev-vdW-DF2 against r²SCAN+rVV10": {"on_each_member's_sign": {"agree": 2, "disagree": 0}, "on_each_pair's_order": {"agree": 0, "disagree": 0, "too_close_to_tell": 1}, "mean_difference": -31.0, "mean_absolute_difference_as_percent_of_the_mean_size": 3.4, "mean_absolute_difference_in_changes_between_members_as_percent_of_their_mean_size": null}, "PBEsol against r²SCAN+rVV10": {"on_each_member's_sign": {"agree": 2, "disagree": 0}, "on_each_pair's_order": {"agree": 0, "disagree": 0, "too_close_to_tell": 1}, "mean_difference": -50.5, "mean_absolute_difference_as_percent_of_the_mean_size": 5.5, "mean_absolute_difference_in_changes_between_members_as_percent_of_their_mean_size": null}}}]}